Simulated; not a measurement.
{"formula": "Mn3Fe2Ge3", "space_group": "P6_3/mcm", "property": "shifts of the vibrations at Γ with pressure", "method": {"name": "harmonic modes at Γ, from force constants by displacements in r²SCAN, in cells with 2% less and more volume, with the shape and atoms relaxed, in the same magnetic order", "program": "The DFT code, with our own scripts for the modes and their slopes", "known_error": "In our only test on a metal, Sb, the slope was nearly twice the measured one, while in 14 insulators without moments, half of 62 measured slopes, all under 10 cm⁻¹ per GPa, were met within 0.4."}, "notes": ["Those differ slightly, which adds to the error of any difference between the runs, and can by itself fail a check.", "A Grüneisen parameter is −d ln ν/d ln V, and a slope is that times the frequency over the bulk modulus, both at zero pressure and 0 K.", "In our tests, two codes' Grüneisen parameters differed by up to 0.15 for lines above 170 cm⁻¹, and mostly by up to 0.4 for those from 90 to 150, and none under 90 was compared. For a line near 90 cm⁻¹ that pressure softens fast, they were −5.9 and −4.4.", "In our tests on 20 non-magnetic metals in r²SCAN, 1.5 times the k-points along each axis changed the highest line's Grüneisen parameter by 3% or less in 18, and by 10 and 14% in the other two.", "The k-points can move a metal's low modes far: in our tests a denser mesh raised one by half in one metal, and made a large imaginary one real in another.", "The remaining notes are on the crystal's structure and ground state.", "r²SCAN puts the magnetic metals Cr, Fe and Co too low in energy beside many of their compounds, so one that has been made can seem unstable, most of all where that element is among its competing phases.", "r²SCAN can give a metal moments that are too large, or that the real one lacks, and can choose the wrong order.", "r²SCAN's large moments on Mn made several metals' volumes over 5% too large in our tests."], "caution": "Some of these results are doubtful; see the notes after them.", "values": {"highest_mode_slope_cm-1_per_GPa": 5.7, "highest_mode_gruneisen_parameter": 2.07, "least_gruneisen_parameter_of_modes_from_50_cm-1": 0.91, "modes": [{"frequency_cm-1": 87, "symmetry": "E1g", "allowed_in": "Raman", "gruneisen_parameter": 1.8, "slope_cm-1_per_GPa": 1.3, "kinetic_energy_and_motion": "Mn 52%, Ge 39%"}, {"frequency_cm-1": 96, "symmetry": "E2u", "allowed_in": "neither Raman nor infrared", "gruneisen_parameter": 1.7, "slope_cm-1_per_GPa": 1.5, "kinetic_energy_and_motion": "Ge 60%, Mn 34%"}, {"frequency_cm-1": 110, "symmetry": "E2g", "allowed_in": "Raman", "gruneisen_parameter": 1.2, "slope_cm-1_per_GPa": 1.1, "kinetic_energy_and_motion": "Mn 70%, Ge 29%"}, {"frequency_cm-1": 111, "symmetry": "B1u", "allowed_in": "neither Raman nor infrared", "gruneisen_parameter": 2.6, "slope_cm-1_per_GPa": 2.5, "kinetic_energy_and_motion": "Mn 66%, Ge 34%"}, {"frequency_cm-1": 121, "symmetry": "A1g", "allowed_in": "Raman", "gruneisen_parameter": 2.5, "slope_cm-1_per_GPa": 2.6, "kinetic_energy_and_motion": "Mn 69%, Ge 31%"}, {"frequency_cm-1": 127, "symmetry": "B2g", "allowed_in": "neither Raman nor infrared", "gruneisen_parameter": 2.1, "slope_cm-1_per_GPa": 2.3, "kinetic_energy_and_motion": "Ge 52%, Mn 48%"}, {"frequency_cm-1": 128, "symmetry": "A2g", "allowed_in": "neither Raman nor infrared", "gruneisen_parameter": 1.9, "slope_cm-1_per_GPa": 2.1, "kinetic_energy_and_motion": "Ge 56%, Mn 39%"}, {"frequency_cm-1": 133, "symmetry": "E1u", "allowed_in": "infrared", "gruneisen_parameter": 1.8, "slope_cm-1_per_GPa": 2.1, "kinetic_energy_and_motion": "Mn 42%, Ge 30%, Fe 28%"}, {"frequency_cm-1": 133, "symmetry": "A2u", "allowed_in": "infrared", "gruneisen_parameter": 1.4, "slope_cm-1_per_GPa": 1.6, "kinetic_energy_and_motion": "Mn 50%, Fe 49%"}, {"frequency_cm-1": 143, "symmetry": "B1g", "allowed_in": "neither Raman nor infrared", "gruneisen_parameter": 1.5, "slope_cm-1_per_GPa": 1.8, "kinetic_energy_and_motion": "Fe 100%; stretches Fe–Ge"}, {"frequency_cm-1": 150, "symmetry": "B2u", "allowed_in": "neither Raman nor infrared", "gruneisen_parameter": 2.4, "slope_cm-1_per_GPa": 3.1, "kinetic_energy_and_motion": "Ge 50%, Mn 50%"}, {"frequency_cm-1": 153, "symmetry": "E2g", "allowed_in": "Raman", "gruneisen_parameter": 1.3, "slope_cm-1_per_GPa": 1.7, "kinetic_energy_and_motion": "Mn 58%, Ge 24%, Fe 18%"}, {"frequency_cm-1": 176, "symmetry": "E2u", "allowed_in": "neither Raman nor infrared", "gruneisen_parameter": 1.28, "slope_cm-1_per_GPa": 1.9, "kinetic_energy_and_motion": "Fe 80%, Mn 19%; stretches Fe–Ge"}, {"frequency_cm-1": 177, "symmetry": "E1u", "allowed_in": "infrared", "gruneisen_parameter": 1.84, "slope_cm-1_per_GPa": 2.8, "kinetic_energy_and_motion": "Mn 66%, Ge 27%; stretches Mn–Ge"}, {"frequency_cm-1": 179, "symmetry": "E1g", "allowed_in": "Raman", "gruneisen_parameter": 0.91, "slope_cm-1_per_GPa": 1.4, "kinetic_energy_and_motion": "Mn 42%, Fe 38%, Ge 20%; stretches Mn–Ge"}, {"frequency_cm-1": 181, "symmetry": "E2g", "allowed_in": "Raman", "gruneisen_parameter": 1.84, "slope_cm-1_per_GPa": 2.9, "kinetic_energy_and_motion": "Ge 44%, Fe 41%; stretches Fe–Ge"}, {"frequency_cm-1": 183, "symmetry": "A2u", "allowed_in": "infrared", "gruneisen_parameter": 1.62, "slope_cm-1_per_GPa": 2.6, "kinetic_energy_and_motion": "Ge 55%, Fe 29%, Mn 17%; stretches Mn–Ge and Fe–Ge"}, {"frequency_cm-1": 203, "symmetry": "E2u", "allowed_in": "neither Raman nor infrared", "gruneisen_parameter": 1.6, "slope_cm-1_per_GPa": 2.8, "kinetic_energy_and_motion": "Mn 46%, Ge 40%; stretches Mn–Ge"}, {"frequency_cm-1": 219, "symmetry": "B2g", "allowed_in": "neither Raman nor infrared", "gruneisen_parameter": 1.93, "slope_cm-1_per_GPa": 3.7, "kinetic_energy_and_motion": "Mn 52%, Ge 48%; stretches Mn–Ge"}, {"frequency_cm-1": 230, "symmetry": "B1u", "allowed_in": "neither Raman nor infrared", "gruneisen_parameter": 1.34, "slope_cm-1_per_GPa": 2.7, "kinetic_energy_and_motion": "Ge 63%, Mn 34%; stretches Mn–Ge"}, {"frequency_cm-1": 232, "symmetry": "E1g", "allowed_in": "Raman", "gruneisen_parameter": 1.82, "slope_cm-1_per_GPa": 3.7, "kinetic_energy_and_motion": "Fe 52%, Ge 42%; stretches Fe–Ge"}, {"frequency_cm-1": 241, "symmetry": "E2g", "allowed_in": "Raman", "gruneisen_parameter": 1.82, "slope_cm-1_per_GPa": 3.8, "kinetic_energy_and_motion": "Ge 59%, Fe 39%; stretches Fe–Ge"}, {"frequency_cm-1": 243, "symmetry": "A1g", "allowed_in": "Raman", "gruneisen_parameter": 1.33, "slope_cm-1_per_GPa": 2.8, "kinetic_energy_and_motion": "Ge 69%, Mn 31%; stretches Mn–Ge"}, {"frequency_cm-1": 257, "symmetry": "E1u", "allowed_in": "infrared", "gruneisen_parameter": 1.89, "slope_cm-1_per_GPa": 4.2, "kinetic_energy_and_motion": "Ge 51%, Fe 29%, Mn 20%; stretches Fe–Ge"}, {"frequency_cm-1": 266, "symmetry": "A2g", "allowed_in": "neither Raman nor infrared", "gruneisen_parameter": 1.44, "slope_cm-1_per_GPa": 3.3, "kinetic_energy_and_motion": "Mn 58%, Ge 26%, Fe 16%; stretches Mn–Ge"}, {"frequency_cm-1": 281, "symmetry": "E1u", "allowed_in": "infrared", "gruneisen_parameter": 1.68, "slope_cm-1_per_GPa": 4.1, "kinetic_energy_and_motion": "Ge 48%, Mn 39%; stretches Mn–Ge and Fe–Ge"}, {"frequency_cm-1": 285, "symmetry": "E2g", "allowed_in": "Raman", "gruneisen_parameter": 1.58, "slope_cm-1_per_GPa": 3.9, "kinetic_energy_and_motion": "Mn 55%, Ge 44%; stretches Mn–Ge"}, {"frequency_cm-1": 286, "symmetry": "B2u", "allowed_in": "neither Raman nor infrared", "gruneisen_parameter": 1.66, "slope_cm-1_per_GPa": 4.1, "kinetic_energy_and_motion": "Mn 50%, Ge 50%; stretches Mn–Ge"}, {"frequency_cm-1": 305, "symmetry": "B1u", "allowed_in": "neither Raman nor infrared", "gruneisen_parameter": 2.23, "slope_cm-1_per_GPa": 5.9, "kinetic_energy_and_motion": "Fe 97%; stretches Fe–Ge"}, {"frequency_cm-1": 319, "symmetry": "A2g", "allowed_in": "neither Raman nor infrared", "gruneisen_parameter": 2.07, "slope_cm-1_per_GPa": 5.7, "kinetic_energy_and_motion": "Fe 79%, Ge 18%; stretches Fe–Ge"}], "bulk_modulus_GPa": 116, "percent_change_of_axes_for_1_percent_of_volume": {"a": 0.33, "c": 0.34}}, "structure": {"cell": {"a": 7.183, "c": 4.895}, "sites": [["Mn", "6g", 0.2432, 0, 0.25], ["Fe", "4d", "1/3", "2/3", 0], ["Ge", "6g", 0.6061, 0, 0.25]], "relaxed_in": "r²SCAN", "starting_structure": "a calculated one from the Alexandria database"}, "ground_state": {"method": "r²SCAN", "program": "dft", "energy_above_hull_meV_per_atom": 15, "magnetic_order": "ferromagnetic"}, "notes_on_the_results": {"notes": ["If it's really a metal, free electrons largely hide the infrared lines.", "A separate calculation of its harmonic spectrum, by frozen waves, found no imaginary mode at its own wavevectors."]}, "run_times": {"this_property": ["r²SCAN relaxation in a fixed cell, 3 runs (16 atoms, 490 k-points, spin-polarised): from 35 s (3 steps) to 56 s (4 steps) on 16 vCPUs (AMD EPYC), summing to 2.4 min.", "r²SCAN relaxation in a fixed cell, 2 runs (16 atoms, 490 k-points, spin-polarised): 69 s (1 step) and 1.9 min (3 steps) on 16 vCPUs (AMD EPYC).", "r²SCAN finite-difference Γ-point phonons with their ground state, 3 runs (16 atoms, 490 k-points, spin-polarised): 14 to 16 min each on 16 vCPUs, summing to 44 min.", "Together these used 13 vCPU-hours."]}}